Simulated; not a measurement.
{"formula": "Ti5Ni4In", "space_group": "P4/m", "property": "Bader charges", "method": {"name": "r²SCAN, with Bader's analysis of the density", "program": "our DFT code", "known_error": "In our tests on over 100 crystals, our DFT code's and VASP's mean charges of an element differed by 0.01 e in the median, and by about 0.3 e at most, in perchlorates, where our DFT code's match a calculation with all the electrons."}, "notes": ["Sites are numbered by element in the order of the structure's list, and are given only where an element's atoms differ by 0.05 e or more.", "A Bader charge is not an oxidation state: in a salt it's usually smaller, and in an alloy it also counts how the atoms share the space.", "Our own script averages the atoms' charges, and gives any maximum of the density on a bond between two like atoms of a non-metal or metalloid to those atoms.", "Electrons between the atoms, as in an electride, count as an atom's unless the density has a maximum there."], "values": {"mean_charges_e": {"Ti": 1.23, "Ni": -1.44, "In": -0.43}, "charges_of_unlike_sites_e": {"Ti1": 0.94, "Ti2": 1.31}, "mean_basin_volumes_Å3": {"Ti": 11.1, "Ni": 17.3, "In": 20.6}}, "structure": {"cell": {"a": 6.938, "c": 3.018}, "sites": [["Ti", "1a", 0, 0, 0], ["Ti", "4k", 0.1675, 0.337, 0.5], ["Ni", "4j", 0.1192, 0.6354, 0], ["In", "1c", 0.5, 0.5, 0]], "relaxed_in": "r²SCAN", "starting_structure": "a calculated one, made by putting other elements into a structure from the Materials Project or the Crystallography Open Database and relaxing it with the learned potential PET-OMat"}, "ground_state": {"method": "r²SCAN", "program": "our DFT code", "energy_above_hull_meV_per_atom": 26, "magnetic_order": "none"}, "run_times": {"this_property": ["Our DFT code, r²SCAN single point with Bader charges (10 atoms, 550 k-points): 31 s on 4 vCPUs (AMD EPYC)."]}}